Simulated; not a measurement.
{"formula": "BaPt4Sn12", "space_group": "Im-3", "property": "Mössbauer parameters", "of": {"nucleus": "119Sn"}, "method": {"name": "r²SCAN", "program": "dft", "known_error": "In our tests its isomer shifts missed 27 measured ones by 0.12 mm/s on average, and its splittings were typically a quarter off, and too large for tin(II)."}, "notes": ["The parameters are for atoms at rest. Velocities are for the γ ray of 23.87 keV. The splitting has the sign of eQVzz, for the excited level's tabulated quadrupole moment Q of −132 mb (Stone, IAEA, INDC(NDS)-0833, 2021).", "The isomer shift is against CaSnO₃ or SnO₂, from the density at the nucleus by a straight line that is fitted to the measured shifts of 27 sites. How well it ranks similar crystals hasn't been tested.", "Spin–orbit coupling is left out, which can move the gradients at and beside Pt and Sn. In our tests it moved some heavy elements' by next to nothing, and Bi's in Bi₂Se₃ by over half."], "values": {"sites": {"Sn": {"isomer_shift_mm_per_s": 2.17, "quadrupole_splitting_mm_per_s": -0.93, "Vzz_1e21_V_per_m2": 10.6, "asymmetry": 0.62, "Vzz_axis": "along ⟨100⟩"}}}, "structure": {"cell": {"a": 9.509}, "sites": [["Ba", "2a", 0, 0, 0], ["Pt", "8c", 0.25, 0.25, 0.25], ["Sn", "24g", 0, 0.1598, 0.3466]], "relaxed_in": "r²SCAN", "starting_structure": "a calculated one from the Alexandria database"}, "ground_state": {"method": "r²SCAN", "program": "dft", "energy_above_hull_meV_per_atom": 0, "magnetic_order": "none"}, "notes_on_the_results": {"notes": ["By Löwdin's projections, Sn's valence shell holds 1.50 s and 2.53 p electrons, of which the p orbital along the axis of Vzz holds 0.77 electrons, and the two across it 0.88 each on average. These counts move charge from anions to cations, so they compare only between sites with like neighbours, and to about 0.03 electron. In our tests an imbalance of under 0.2 electron followed the gradient poorly. In a few test crystals an s electron was worth about +3.6 mm/s of shift, and a p electron −0.4."]}, "run_times": {"this_property": ["r²SCAN single point with electric field gradients (17 atoms, 8×8×8 k-mesh): 10 s on 16 vCPUs (AMD EPYC).", "r²SCAN single point with electric field gradients (17 atoms, 6×6×6 k-mesh): 22 s on 4 vCPUs (AMD EPYC).", "r²SCAN single point (17 atoms, 6×6×6 k-mesh): 32 s on 4 vCPUs (AMD EPYC).", "Together these used 6.3 vCPU-minutes."]}}